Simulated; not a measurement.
{"formula": "Mg2ZnAl9", "space_group": "P4/mmm", "property": "orbital make-up of the electronic states", "method": {"name": "r²SCAN, with Löwdin's projections of the states", "program": "our DFT code", "known_error": "In our tests on 61 crystals, our DFT code and VASP agreed within 0.05 eV on a centre and 1 point on a share nine times in ten, but another choice of orbitals often changes a share by 10 to 60% of itself, and typically moves a centre by 0.1 eV, or by 0.3 for an early metal's d and 0.7 for a metal's p."}, "notes": ["Our DFT code projects the states on free atoms' orbitals, made orthogonal by Löwdin's method, and our own script averages over energy, so counts and shares are approximate.", "A shell's centre is the mean energy of the middle 80% of its filled states, over all its element's atoms, and its marks are the means around their 10% and 90% points. Its count includes its share of the bonds, so a formally empty shell has one too.", "In our tests against measurement (in arXiv:1505.05245 and arXiv:2007.11150), r²SCAN put the d states of Zn and Cd 1.6 to 3.2 eV too high.", "Energies are from the Fermi level, and states are counted down to −17 eV. A shell may have gaps between its marks, so its centre is a mean and needn't be a level. Weight in a distant band can pull a mark far out, and the centre too.", "Densities of states are of both spins, and are converged to about 5%, except beside narrow peaks and in dips. Those at the Fermi level are averaged over about 0.1 eV, so beside a steep edge they take in its tail.", "The rest of the states lies in shells that aren't named, such as most elements' outer s, or in no orbital, as between the atoms. Most metals' empty p shells aren't projected on, so their neighbours' counts and shares take in part of that weight."], "values": {"filled_shells": {"Zn 3d": {"electrons_per_atom": 9.9, "centre_eV": -7.88, "lower_mark_eV": -8.1, "upper_mark_eV": -7.5}, "Al 3p": {"electrons_per_atom": 2.3, "centre_eV": -4.05, "lower_mark_eV": -8.3, "upper_mark_eV": -0.8}}, "states_at_the_fermi_level_per_eV_per_atom": 0.36, "mean_states_per_eV_per_atom_in_ranges_from_the_fermi_level": {"−1.5 to 0 eV": 0.35, "−0.3 to 0 eV": 0.37, "0 to 0.3 eV": 0.35, "0 to 1.5 eV": 0.38}, "shares_at_the_fermi_level_percent": {"Al 3p": 60, "the rest": 39}, "states_at_the_fermi_level_per_eV_per_atom_of_its_element": {"Zn 3d": 0.02, "Al 3p": 0.29}}, "structure": {"cell": {"a": 4.053, "c": 12.244}, "sites": [["Mg", "2g", 0, 0, 0.3311], ["Zn", "1a", 0, 0, 0], ["Al", "1c", 0.5, 0.5, 0], ["Al", "2e", 0, 0.5, 0.5], ["Al", "2h", 0.5, 0.5, 0.3301], ["Al", "4i", 0, 0.5, 0.1607]], "relaxed_in": "r²SCAN", "starting_structure": "a calculated one from the Alexandria database"}, "ground_state": {"method": "r²SCAN", "program": "our DFT code", "energy_above_hull_meV_per_atom": 53, "magnetic_order": "none"}, "notes_on_the_results": {"notes": ["Within 1.5 eV of the Fermi level the density of states, per eV and atom and averaged over about 0.1 eV, is highest (0.44) at +1.00 eV. Within 1.5 eV of the Fermi level it is lowest (0.33) at −1.30 eV."]}, "run_times": {"this_property": ["Our DFT code, r²SCAN single point with density of states (12 atoms, 243 k-points, 1,536-point k-mesh for the density of states): 10 s on 16 vCPUs (AMD EPYC)."]}}